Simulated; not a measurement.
{"material": "amorphous Al₅₅La₂₃Mg₂₂ oxynitride with 7% N", "nominal_atomic_percent": {"Al": 23.47, "La": 9.82, "Mg": 9.39, "N": 4.01, "O": 53.31}, "how_its_cells_were_made": "The learned potential PET-MAD-S 1.6 cooled 6 melts of about 102 atoms (starting temperature 3500 to 4000 K) at 77 to 87 K/ps, with its pressure corrected to DFT's, to 45% of their starting temperature, and then to 300 K in a few ps. VASP, in r²SCAN+rVV10 without spin, then relaxed each glass's atoms and volume at 0 K. Springs kept the hot anions from pairing. So fast a quench leaves more disorder than a real glass has, and the composition may really crystallise or unmix.", "cell": "Number 4 of 6. One cell's values scatter about the glass's.", "atoms_in_the_cell": {"Al": 24, "La": 10, "Mg": 9, "N": 4, "O": 54}, "structure": {"method": "A learned potential's quench, last relaxed in r²SCAN+rVV10 by our DFT code.", "cubic_cell_side_angstrom": 10.915, "positions_angstrom": {"Al": [[10.72, 0.67, 5.76], [3.22, 4.64, 8.26], [9.86, 0.64, 9.23], [4.01, 6.12, 2.84], [5.26, 8.45, 8.4], [6.43, 4.77, 4.02], [10.39, 5.22, 6.42], [4.57, 0.73, 4.08], [1.95, 3.2, 5.96], [3.14, 8.78, 4.31], [2.44, 9.84, 1.71], [4.5, 3.43, 5.73], [8.76, 5.68, 0.98], [8.77, 6.65, 4.04], [8.99, 2.43, 0.43], [2.49, 7.73, 10.13], [7.55, 6.99, 8.32], [9.18, 2.55, 6.92], [5.62, 10.1, 1.83], [1.33, 9.85, 9.57], [6.43, 7.16, 2.17], [6.3, 0.49, 9.69], [2.8, 3.58, 2.88], [2.64, 7.78, 7.17]], "La": [[0.42, 7.46, 1.72], [6.43, 3.64, 8.73], [7.98, 10.11, 7.14], [3.9, 0.51, 7.37], [8.59, 10.31, 3.29], [2.01, 1.99, 10.6], [9.91, 3.53, 3.4], [8.49, 8.9, 10.63], [10.65, 5.15, 9.45], [5.71, 2.53, 1.68]], "Mg": [[3.0, 4.94, 0.02], [5.62, 6.8, 5.53], [2.33, 5.86, 5.09], [5.44, 6.55, 10.56], [10.65, 8.41, 7.72], [10.68, 0.45, 1.37], [1.64, 1.15, 3.58], [7.18, 1.92, 5.13], [0.34, 9.07, 4.69]], "N": [[1.86, 9.07, 0.21], [3.4, 3.17, 7.18], [10.5, 1.7, 10.53], [6.92, 6.56, 3.85]], "O": [[3.38, 3.44, 1.12], [7.26, 3.29, 3.61], [5.84, 0.1, 0.4], [2.37, 5.53, 2.83], [1.93, 4.11, 9.43], [9.49, 5.9, 2.58], [1.11, 2.96, 2.91], [5.17, 1.81, 5.39], [1.7, 6.35, 10.84], [7.29, 2.6, 10.79], [9.93, 1.08, 7.54], [1.64, 8.34, 8.56], [1.39, 1.56, 5.7], [9.92, 9.54, 1.41], [4.0, 8.86, 7.18], [5.69, 4.72, 5.66], [2.99, 6.05, 7.15], [8.8, 8.19, 8.23], [6.6, 7.79, 9.61], [2.21, 0.31, 9.0], [4.76, 6.93, 1.51], [9.63, 8.17, 4.03], [1.7, 0.5, 1.65], [3.11, 3.87, 4.7], [4.04, 7.18, 4.3], [9.51, 2.06, 5.26], [1.91, 8.01, 5.55], [5.84, 10.17, 8.45], [1.76, 8.9, 3.14], [3.63, 10.4, 4.88], [0.86, 4.56, 5.57], [4.5, 4.97, 9.55], [10.03, 3.9, 7.53], [5.17, 1.69, 9.1], [9.09, 1.56, 2.0], [7.95, 5.39, 8.8], [7.47, 2.4, 7.05], [10.85, 6.47, 7.51], [4.99, 4.62, 2.96], [3.6, 1.85, 3.16], [9.19, 5.41, 5.19], [7.11, 6.12, 0.9], [10.52, 9.92, 9.31], [9.7, 6.85, 0.04], [4.05, 9.63, 2.36], [5.98, 0.48, 3.02], [7.51, 10.88, 5.19], [6.35, 7.56, 7.13], [4.11, 7.68, 9.57], [6.89, 8.86, 1.9], [10.49, 9.85, 6.33], [10.88, 0.06, 4.01], [8.1, 0.21, 9.45], [9.45, 4.13, 0.64]]}}, "density": {"method": "The volume that VASP's r²SCAN+rVV10 gave after the learned potential's quench.", "known_error": "It was 4% from the measured density (root mean square) in 45 oxide glasses and dense films.", "g_per_cm3": 4.06}, "thermal_conductivity": {"method": "Calculated by the harmonic theory of Allen and Feldman, in r²SCAN+rVV10 without spin, by our plane-wave PAW DFT code. That relaxed the cell's atoms again at its volume, to 0.003 eV/Å, and found its force constants by perturbation theory, at 500 eV and Γ. They were interpolated to 4×4×4 wavevectors, with the long-ranged forces of the Born charges. A mode's diffusivity sums its couplings to the others by the heat flux, and we gave that sum's delta function a Gaussian's standard deviation of 1.3 meV, which is four spacings of the lower half of the modes. The modes have Bose–Einstein statistics, and the structure is frozen at every temperature. Anharmonicity, the long free paths of sound waves, any electrons' heat and a film's interfaces are left out.", "known_error": "It usually reads low, and it failed its check on films. For about 55 bulk oxide glasses at room temperature, it gave a median 0.8 of the measured value, and 0.65 to 1.1 for eight in ten. About a quarter of those were measured as diffusivities, which we multiplied by our own heat capacities. For 19 oxide and nitride films the median was 0.8 too, but that range was 0.5 to 1.6, and it predicted the changes between one laboratory's films no better than assuming none. In–Zn and In–Ga–Zn oxides read 0.45 to 0.75, and no oxide of Hf or Zr could be checked. Other temperatures are nearly unchecked, and the cold values can be much lower still, as Si₃N₄'s was at 100 K.", "at_300_k_w_per_m_k": 0.992, "along_x_y_and_z_at_300_k_w_per_m_k": [0.951, 1.05, 0.973], "by_temperature_w_per_m_k": {"100 K": 0.436, "150 K": 0.648, "200 K": 0.803, "250 K": 0.913, "300 K": 0.992, "400 K": 1.09, "500 K": 1.15, "600 K": 1.18}}, "dielectric_response": {"method": "Perturbation theory in r²SCAN+rVV10 by our DFT code, on a shifted 2×2×2 mesh, with the ions' part from the harmonic modes at Γ. One soft mode can dominate that part in a cell.", "known_error": "These weren't themselves checked against measurements. In 356 oxide cells both constants were a median 2% above those of a method in VASP, whose static constant erred by about 25% against measured oxides. That one was 1.6 to 1.8 times too high for five of nine films with much La or Zr, and only 0.4 to 0.6 of the four highest measured constants, those of Nb₂O₅, SrTa₂O₆, LaLuO₃ and a bismuth borate.", "electronic_dielectric_constant": 3.27, "static_dielectric_constant": 13.7, "mean_born_charges_e": {"Al": 2.58, "La": 3.96, "Mg": 2.02, "N": -2.21, "O": -2.05}}, "run_times": ["r²SCAN+rVV10 relaxation, perturbation theory with a field and Allen–Feldman sums in our DFT code (101 atoms): 554 s on 16 vCPUs (AMD EPYC)."]}